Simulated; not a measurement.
{"formula": "CaLaY2In4", "space_group": "R-3m", "property": "optical response and colour of a metal", "method": {"name": "r²SCAN", "program": "dft", "known_error": "In our tests on 21 metals, its reflectance near 633 nm missed the measured one by 4 percentage points in the median, but by 19 to 28 in copper, TiN and AuAl₂, and in an earlier test by 38 in VN."}, "notes": ["The spectrum is that of independent particles, without local fields or spin–orbit coupling. The free electrons' damping isn't calculated, but taken as 0.1 eV. The transitions between bands are smeared by 0.1 eV, and their lifetimes, which would smooth peaks and dips, are left out.", "A reflectance is a flat surface's at normal incidence, and the colour is that of its mirror reflection in daylight. They and ε are means over polarisations. The film is free-standing and has that mean ε, and the sunlight is AM1.5G. The sphere is far smaller than the wavelength, and a value for a range is a mean over photon energy.", "r²SCAN misplaces the f levels of La, so the transitions from or to them are unreliable.", "The lowest plasmon is taken as the first energy at which ε₁ rises through zero with an ε₂ under 2, or under 5 if that zero is sharp. The strongest peak of energy loss can lie far higher. Over 8 eV ε₁ often grazes zero, so the plasmon can be many eV wide, and another zero could have counted. Its energy hasn't been tested against measurement."], "values": {"unscreened_plasma_energy_of_free_electrons_eV": 3.58, "least_unscreened_plasma_energy_over_polarisations_eV": 3.47, "polarisation_of_plasmon_and_onset": "none, as they are those of the mean ε", "lowest_plasmon_eV": 11.93, "interband_onset_eV": null, "reflectance_percent": {"450 nm": 62, "550 nm": 62, "633 nm": 60, "650 nm": 60}, "permittivity_at_633_nm": {"ε1": -3.3, "ε2": 26}, "interband_ε2": {"0.5 eV": 35, "0.75 eV": 27, "1 eV": 26, "1.25 eV": 29, "1.5 eV": 30, "2 eV": 26, "3 eV": 9.8, "5 eV": 5.3}, "plasmonic_quality_−ε1/ε2_at_633_nm": 0.12, "colour_CIELAB": {"L*": 83, "a*": -2, "b*": 0, "C*": 2}, "sunlight_absorbed_by_an_opaque_piece_percent": 40, "daylight_through_a_10_nm_film_percent": 19, "width_of_hyperbolic_range_eV": 0.0, "absorption_of_a_small_sphere_in_water_um2_per_um3": {"400 to 700 nm": 16, "700 to 1350 nm": 4.6}, "mean_interband_ε2_from_800_to_2500_nm": 28}, "structure": {"cell": {"a": 5.404, "c": 26.688}, "sites": [["Ca", "3a", 0, 0, 0], ["La", "3b", 0, 0, 0.5], ["Y", "6c", 0, 0, 0.252], ["In", "6c", 0, 0, 0.1238], ["In", "6c", 0, 0, 0.3736]], "relaxed_in": "r²SCAN", "starting_structure": "a calculated one from the Alexandria database"}, "ground_state": {"method": "r²SCAN", "program": "dft", "energy_above_hull_meV_per_atom": 30, "magnetic_order": "none"}, "notes_on_the_results": {"notes": ["The free electrons' plasma energy is 3.58 eV (3.5 across c and 3.8 along c). The mean ε₁ first rises through zero at 0.83 eV, but with an ε₂ of 29 that is too damped to count as a plasmon. The lowest zero that is sharp, or has little loss, is the plasmon at 11.93 eV.", "Up to 8 eV, the mean ε₂ of the transitions between bands has a local peak of 6.6 at 5.7 eV. It is already over 1 at 0.3 eV, the lowest energy that is looked at, so no onset is given. A clear window, in which it stays under 1 just above the plasmon, is looked for only where the plasmon lies under 5 eV.", "At 633 nm, depending on the polarisation, it reflects 61% across c and 59% along c, a contrast of 2 points.", "The absorption of a small sphere of it in water has no strong, clear peak between 0.5 and 5 eV, but rises to 85 μm² per μm³ by 5 eV. The sphere's plasmon needs ε₁ near −3.5 and a small ε₂.", "From 0.79 eV to 0.99 eV, ε₁ is negative for one polarisation and positive for another, and that is the widest of several such stretches. But to count as hyperbolic it has to be larger in size than ε₂ in both, and no such range is 0.05 eV wide. Within that stretch it comes nearest at 0.86 eV, where ε is 3.6 + 26i across c and −4.6 + 35i along c."]}, "run_times": {"this_property": ["r²SCAN single point with independent-particle optics (8 atoms, 256 k-points, 138 bands, k·p interpolation between the k-points): 66 s on 4 vCPUs (AMD EPYC)."]}}